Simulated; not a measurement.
{"formula": "Fe4CuAl5", "space_group": "P4/mmm", "property": "magnetic ground state among collinear orders", "method": {"name": "r²SCAN", "program": "dft", "known_error": "On metals of V to Ni other than oxides and halides in our tests, it told rightly whether a magnet has a net moment or is an antiferromagnet in 82 of 96, made strong magnets' net moments 14% too large on average, and gave moments to 13 of 22 that have no magnetic order. Its competing phases and elements may have used any of our builds. Put on one zero, their energies agreed within 0.13 meV per atom in nine of ten, but about one magnetic run in fifty ended in another state."}, "notes": ["The moments are spins alone, and a site's is that within a sphere whose radius is about 0.4 of its atom's shortest bond.", "A label such as Fe1 counts that element's sites, in the structure's order.", "r²SCAN puts the magnetic metals Cr, Fe and Co too low in energy beside many of their compounds, so one that has been made can seem unstable, most of all where that element is among its competing phases.", "Plain r²SCAN's moments in the antiferromagnetic metals that we tested were about right where the measured ones are large, but 1 to 2 μB too high where those are about 2 μB or less. Plain r²SCAN also gives moments, small or large, to many metals that have no magnetic order."], "caution": "Some of these results are doubtful; see the notes after them.", "values": {"magnetic_order": "antiferromagnetic", "kind_of_order_is_decided_in_this_method": true, "net_moment_μB_per_formula_unit": 0.0, "site_moments_μB": {"Fe1": [1.67, -1.67], "Fe2": [2.12, -2.12]}, "list_of_orders": [{"order": "the ground state's order (spins opposed in none of the Fe2–Fe2 pairs at 2.60 Å, none of the Fe1–Fe2 pairs at 2.82 Å, all of the Fe1–Fe1 pairs at 2.96 Å and none at 5.57 Å)", "energy_meV_per_magnetic_atom": -79}, {"order": "spins opposed in none of the Fe2–Fe2 pairs at 2.60 Å, none of the Fe1–Fe2 pairs at 2.82 Å, all of the Fe1–Fe1 pairs at 2.96 Å and all at 5.57 Å", "energy_meV_per_magnetic_atom": -61}, {"order": "spins opposed in none of the Fe2–Fe2 pairs at 2.60 Å, all of the Fe1–Fe2 pairs at 2.82 Å, all of the Fe1–Fe1 pairs at 2.96 Å and all at 5.57 Å (0.9 to 2.0 μB on Fe)", "energy_meV_per_magnetic_atom": -53}, {"order": "parallel spins (2.0 μB on only half of the Fe)", "energy_meV_per_magnetic_atom": 0}, {"order": "spins opposed in all of the Fe2–Fe2 pairs at 2.60 Å, all of the Fe1–Fe2 pairs at 2.82 Å, half of the Fe1–Fe1 pairs at 2.96 Å and all at 5.57 Å (0.3 to 2.2 μB on Fe)", "energy_meV_per_magnetic_atom": 12.4}]}, "structure": {"cell": {"a": 2.973, "c": 14.007}, "sites": [["Fe", "2g", 0, 0, 0.2032], ["Fe", "2g", 0, 0, 0.4052], ["Cu", "1a", 0, 0, 0], ["Al", "1d", 0.5, 0.5, 0.5], ["Al", "2h", 0.5, 0.5, 0.1071], ["Al", "2h", 0.5, 0.5, 0.3007]], "relaxed_in": "r²SCAN", "starting_structure": "a calculated one from the Alexandria database"}, "ground_state": {"method": "r²SCAN", "program": "dft", "energy_above_hull_meV_per_atom": 40}, "notes_on_the_results": {"notes": ["By their coarse meshes of k-points, the list's energies can be several meV off.", "Another structure of this formula, one from Alexandria in space group P4/mmm too, with much the same sites but 4% larger in volume, lies 19 meV per atom below the crystal.", "Spins are parallel out to 2.83 Å, and opposed in all of the Fe1–Fe1 pairs at 2.97 Å and in all of the Fe2–Fe2 pairs at 2.97 Å. The spins form alternating (110) layers, 2.1 Å apart.", "This is the lowest state found from 32 collinear starts. The list's distances and energies, per Fe, are from rougher runs with fewer k-points, on the structure relaxed from parallel spins. With the two compared states relaxed and with the full k-points, this state lies 91 meV per Fe below parallel spins. The list leaves out further states, from −47 up."]}}